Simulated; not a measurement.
{"formula": "Na8GeP4", "space_group": "Fd-3m", "property": "refractive index and optical absorption", "method": {"name": "r²SCAN by independent particles, moved to HSE06's gap, without excitons, local fields, phonons or spin–orbit coupling", "program": "dft", "known_error": "In our tests on 54 crystals with direct gaps over 1.2 eV, it missed the refractive index measured below the gap by 3% on average, while Abbe numbers were about a quarter too high, and absorption near the edge was often only half the measured."}, "notes": ["The onsets share the error of HSE06's gap. In our tests on 150 semiconductors to which it gave 1 to 4 eV, HSE06 missed the measured gap by 0.3 eV on average, and was up to about 1 eV too narrow in ionic ones."], "caution": "Some of these results are doubtful; see the notes after them.", "structure": {"origin_choice": 2, "cell": {"a": 13.375}, "sites": [["Na", "16c", 0, 0, 0], ["Na", "48f", 0.4, 0.125, 0.125], ["Ge", "8a", 0.125, 0.125, 0.125], ["P", "32e", 0.2288, 0.2288, 0.2288]], "relaxed_in": "r²SCAN", "starting_structure": "a guess, made by putting other elements into another crystal's structure, and relaxing or resizing it with learned potentials"}, "values": {"refractive_index_at_long_wavelengths": 2.53, "electronic_permittivity": 6.38, "refractive_index_at_589_nm": 2.72, "abbe_number": null, "onset_of_direct_absorption_at_1_per_μm_eV": 1.17, "onset_above_band_gap_eV": 0.12, "onset_of_direct_absorption_at_10_per_μm_eV": 2.3, "direct_absorption_at_589_nm_per_μm": 5.7, "efficiency_of_an_ideal_solar_cell_0.5_μm_thick_by_direct_absorption_percent": 28.7}, "ground_state": {"method": "r²SCAN", "program": "dft", "energy_above_hull_meV_per_atom": 0, "magnetic_order": "none"}, "notes_on_the_results": {"notes": ["Every transition is moved up by 0.41 eV, which makes the least direct gap 1.08 eV, as in HSE06. The band gap in HSE06 is 1.04 eV, and without phonons nothing is absorbed between the two.", "The transition across r²SCAN's least direct gap, at Γ, is forbidden or nearly so: its Kane energy 2|p|²/m is under 0.01 eV. The first transition at that point whose mean Kane energy is 1 eV or more lies 0.08 eV higher.", "Up to 8 eV, the mean ε₂, smoothed by 0.1 eV, has peaks of 2.6 at 2.4 eV, 6.1 at 3.5 eV, 9.7 at 4.8 eV and 11 at 5.7 eV.", "Light of 589 nm lies above the direct gap, so the index there is the real part of a complex one, which we haven't tested and which can change fast with the wavelength. The index doesn't rise from 656 nm to 486, where it is 2.65 and 2.63, so it has no Abbe number.", "Sunlight (AM1.5G) offers 46.0 mA/cm² above the band gap of 1.04 eV, of which a film 500 nm thick on a mirror, with no reflection at its front, absorbs 41.6. With only the radiative loss of a perfect absorber with that gap, a film's efficiency would be 28.7%.", "The remaining notes are on the crystal's structure and ground state.", "At its size, the gap in r²SCAN is typically 20 to 40% too narrow, by our tests, and can be under half the real one."]}, "run_times": {"this_property": ["HSE06 single point with band energies (26 atoms, 3×3×3 k-mesh, bands at 4 k-points): 61 s on 16 vCPUs (Intel Xeon).", "r²SCAN single point with independent-particle optics (26 atoms, 4×4×4 k-mesh, 217 bands, k·p interpolation between the k-points): 40 s on 4 vCPUs (AMD EPYC).", "r²SCAN single point with independent-particle optics (26 atoms, 4×4×4 k-mesh, 1 k-point for the optics, 38 empty bands): 16 s on 4 vCPUs (AMD EPYC).", "Together these used 20 vCPU-minutes."]}}